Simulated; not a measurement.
{"formula": "CaAlB14", "space_group": "Imma", "property": "Bader charges", "method": {"name": "r²SCAN, with Bader's analysis of the density", "program": "our DFT code", "known_error": "In our tests on over 100 crystals, our DFT code's and VASP's mean charges of an element differed by 0.01 e in the median, and by about 0.3 e at most, in perchlorates, where our DFT code's match a calculation with all the electrons."}, "notes": ["Sites are numbered by element in the order of the structure's list, and are given only where an element's atoms differ by 0.05 e or more.", "A Bader charge is not an oxidation state: in a salt it's usually smaller, and in an alloy it also counts how the atoms share the space.", "Our own script averages the atoms' charges, and gives any maximum of the density on a bond between two like atoms of a non-metal or metalloid to those atoms.", "Electrons between the atoms, as in an electride, count as an atom's unless the density has a maximum there."], "values": {"mean_charges_e": {"Ca": 1.39, "Al": 2.39, "B": -0.27}, "charges_of_unlike_sites_e": {"B1": -0.48, "B2": -0.78, "B3": -0.1, "B4": -0.16, "B5": -0.1}, "mean_basin_volumes_Å3": {"Ca": 11.4, "Al": 3.8, "B": 8.0}}, "structure": {"cell": {"a": 5.892, "b": 10.457, "c": 8.256}, "sites": [["Ca", "4e", 0, 0.25, 0.6474], ["Al", "4c", 0.25, 0.25, 0.25], ["B", "8h", 0, 0.089, 0.1667], ["B", "8h", 0, 0.145, 0.3734], ["B", "8h", 0, 0.1664, 0.9643], ["B", "16j", 0.1626, 0.0597, 0.8383], ["B", "16j", 0.2479, 0.0796, 0.0475]], "relaxed_in": "r²SCAN", "starting_structure": "a calculated one from the Alexandria database"}, "ground_state": {"method": "r²SCAN", "program": "our DFT code", "energy_above_hull_meV_per_atom": 48, "magnetic_order": "none"}, "notes_on_the_results": {"notes": ["The remaining notes are on the crystal's structure and ground state.", "The ground state's Fermi level lies about 1.2 eV above a gap of about 1.3 eV, with 2 electrons between them for every 32 atoms."]}, "run_times": {"this_property": ["Our DFT code, r²SCAN single point with Bader charges (32 atoms, 360 k-points): 27 s on 16 vCPUs (AMD EPYC)."]}}